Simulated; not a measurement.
{"formula": "BaSr4Ir", "space_group": "C2/m", "property": "Mössbauer parameters", "of": {"nucleus": "193Ir"}, "method": {"name": "r²SCAN", "program": "dft", "known_error": "These runs use the DFT code's usual PAW data, as the ground state did."}, "notes": ["The hyperfine field rests on the calculated magnetic order, leaves out its orbital and dipolar parts, which can be as large, and isn't given as a value. It has hardly been tested at this nucleus, and may be several times off.", "Spin–orbit coupling is left out, which can move the gradients at and beside Ir. In our tests it moved some heavy elements' by next to nothing, and Bi's in Bi₂Se₃ by over half.", "The gradients are those of the magnetic state, whose order, uneven filling of the orbitals or slight distortion can give a site a gradient or an asymmetry that the structure's symmetry forbids.", "The remaining notes are on the crystal's structure and ground state.", "r²SCAN can give a metal moments that are too large, or that the real one lacks, and can choose the wrong order."], "structure": {"cell": {"a": 19.897, "b": 8.416, "c": 7.136, "beta": 104.86}, "sites": [["Ba", "4i", 0.1985, 0, 0.1744], ["Sr", "4g", 0, 0.2741, 0], ["Sr", "4i", 0.3263, 0, 0.7716], ["Sr", "8j", 0.1027, 0.2576, 0.6112], ["Ir", "4i", 0.4737, 0, 0.6472]], "relaxed_in": "r²SCAN", "starting_structure": "a calculated one from the Alexandria database"}, "values": {"sites": {"Ir": {"isomer_shift_mm_per_s": 2.13, "quadrupole_splitting_mm_per_s": -1.75, "Vzz_1e21_V_per_m2": -11.2, "asymmetry": 0.26, "Vzz_axis": "at 16° to its shortest bond (to Ir)", "contact_hyperfine_field_T": null}}}, "ground_state": {"method": "r²SCAN", "program": "dft", "energy_above_hull_meV_per_atom": 82, "magnetic_order": "ferromagnetic", "kind_of_order_is_decided_in_this_method": false}, "notes_on_the_results": {"notes": ["The parameters are for atoms at rest. Velocities are for the γ ray of 73 keV. The splitting has the sign of eQVzz, for the ground level's tabulated quadrupole moment Q of +751 mb (Stone, IAEA, INDC(NDS)-0833, 2021).", "At Ir the calculation gives a contact hyperfine field of +31.0 T, counted as positive along the crystal's net spin moment.", "By Löwdin's projections in the DFT code, Ir's d orbitals hold 8.26 electrons, and dxy + dx²−y² − (dxz + dyz)/2 − dz² is +0.16, with z along the axis of Vzz. These counts move charge from anions to cations, so they compare only between sites with like neighbours, and to about 0.03 electron. A positive imbalance makes Vzz more positive, but uneven p orbitals, which aren't counted, often outweigh it.", "The isomer shift is against Ir metal, from the density at the nucleus by a straight line that is fitted to the measured shifts of 7 sites. So few sites make the known error itself unsure, and five of them are complex ions, which we calculated in salts of our own choice."]}, "run_times": {"this_property": ["r²SCAN single point with electric field gradients (12 atoms, 384 k-points, spin-polarised): 10 min on 16 vCPUs (Intel Xeon).", "r²SCAN single point with electric field gradients on a coarser k-mesh as a check (12 atoms, 160 k-points, spin-polarised): 79 s on 16 vCPUs (Intel Xeon).", "r²SCAN single point (12 atoms, 160 k-points, spin-polarised): 20 min on 16 vCPUs (Intel Xeon).", "Together these used 8.3 vCPU-hours."]}}